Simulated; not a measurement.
{"formula": "MgMoO4", "space_group": "P2/c", "property": "relaxed structure and ground state", "method": {"name": "PBEsol", "program": "dft", "in_general": "The crystal is relaxed with density functional theory in a plane-wave PAW code, using PBEsol, a GGA functional, with spin. DFT starts from a learned potential's guess (PET-MAD or PET-OMat) where that lies near the starting structure, and from the starting structure too where the guess goes far. A few collinear magnetic orders are tried wherever a moment survives, and the relaxation keeps the starting symmetry unless such an order lowers it. All this is at 0 K, for perfectly ordered crystals, without zero-point energy, spin–orbit coupling, a Hubbard U or long-range dispersion forces.", "caveats": ["This is the dense wolframite form. The usual form is in C2/m, and is calculated apart."]}, "values": {"volume_Å3_per_atom": 10.86, "density_g_per_cm3": 4.69, "formation_energy_eV_per_atom": -2.34, "band_gap_eV": 2.55, "least_direct_gap_eV": 2.62, "magnetic_order": "none"}, "structure": {"cell": {"a": 4.696, "b": 5.689, "c": 4.88, "beta": 90.09}, "sites": [["Mg", "2e", 0, 0.1774, 0.25], ["Mo", "2f", 0.5, 0.6875, 0.25], ["O", "4g", 0.2432, 0.1219, 0.5991], ["O", "4g", 0.2845, 0.3943, 0.0605]], "relaxed_in": "PBEsol", "starting_structure": "a calculated one from the Materials Cloud three-dimensional crystals database, as copied in the data set Massive Atomic Diversity", "before_relaxation": {"space_group": "P2/c", "cell": {"a": 4.697, "b": 5.69, "c": 4.884, "beta": 90.06}, "sites": [["Mg", "2e", 0, 0.1768, 0.25], ["Mo", "2f", 0.5, 0.6878, 0.25], ["O", "4g", 0.2428, 0.1214, 0.599], ["O", "4g", 0.2844, 0.3942, 0.0609]]}}, "notes_on_the_results": {"notes": ["Relaxed MgMoO₄: space group P2/c, 12 atoms in the primitive cell, 10.86 Å³ per atom, 4.69 g/cm³", "Neighbours: Mg has 6 O (2 at 2.04, 2 at 2.07 and 2 at 2.18 Å) [MgO₆ octahedron, angles 77 to 106°]. Mo has 6 O (2 at 1.78, 2 at 1.88 and 2 at 2.16 Å) [MoO₆ octahedron, uneven bonds, angles 74 to 105°]. O1 has 1 Mo at 1.78 Å and 2 Mg at 2.07 and 2.18 Å. O2 has 2 Mo at 1.88 and 2.16 Å and 1 Mg at 2.04 Å. The shortest Mg–Mg distance is 3.17 Å, Mo–Mo 3.24 Å and Mg–Mo 3.47 Å.", "Formation energy: −2.340 eV per atom, from hcp Mg (space group P6_3/mmc), bcc Mo (space group Im-3m) and O₂ molecules.", "Magnetism: no moments survive from a start with parallel spins.", "Band gap (PBEsol): 2.55 eV, indirect, from the zone-boundary point k = (0.5, 0, 0) to the zone-boundary point k = (0, 0.5, 0). The least direct gap is 2.62 eV, at the zone-boundary point k = (0, 0.5, 0). Here k is in the reciprocal axes of the conventional cell."]}, "run_times": {"this_calculation": ["PBEsol single point, 2 runs (12 atoms): 12 s (300 k-points) and 20 s (72 k-points, spin-polarised) on 4 vCPUs (Intel Xeon).", "PBEsol relaxation (12 atoms, 72 k-points, 7 steps): 14 s on 4 vCPUs (Intel Xeon).", "PBEsol single point with band energies, 3 runs (12 atoms, 72 k-points): from 6 s (bands at 9 k-points) to 14 s (bands at 139 k-points) on 4 vCPUs (Intel Xeon), summing to 27 s.", "Together these used 4.9 vCPU-minutes."]}}